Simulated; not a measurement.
{"formula": "Ni2AlO4", "space_group": "Imma", "property": "phonon spectrum", "method": {"name": "harmonic phonons by finite displacements in r²SCAN+U", "program": "Our DFT code for the forces and phonopy 4.13 for the interpolation, with our own scripts for the force constants and sums", "known_error": "In our tests of r²SCAN, 11 of 136 crystals with a measured structure had an imaginary mode, and in 7 crystals whose lowest mode was at 20i to 73i cm⁻¹, VASP's lay within 9 cm⁻¹ of it."}, "notes": ["The force constants are from frozen waves at 5 distinct wavevectors, on a superlattice that is at least 11 Å across.", "The electrons are smeared by 0.15 eV, which weakens any anomaly that comes from the Fermi surface.", "The zone's boundary is listed only where a wave doubles the cell.", "The forces are those of its calculated ferrimagnetic order at 0 K.", "r²SCAN can invent an imaginary mode in a magnetic metal: in our test it gave a stable ferromagnet (hcp Co) a large one, in two programs.", "The k-points can move a metal's low modes far: in our tests a denser mesh raised one by half in one metal, and made a large imaginary one real in another.", "The dispersion's lines are in the reciprocal axes of the conventional cell, and run from Γ up to the wave that doubles the primitive cell. A point with * is interpolated, which is least sure for the lowest branches, and can make a real mode imaginary.", "A negative frequency is an imaginary one.", "Wavevectors q are in the reciprocal axes of the conventional cell.", "The remaining notes are on the crystal's structure and ground state.", "r²SCAN+U can choose the wrong magnetic order, or give one to a crystal that really has none."], "caution": "Some of these results are doubtful; see the notes after them.", "structure": {"cell": {"a": 6.086, "b": 5.737, "c": 7.641}, "sites": [["Ni", "4c", 0.25, 0.25, 0.25], ["Ni", "4e", 0, 0.25, 0.6018], ["Al", "4a", 0, 0, 0], ["O", "8h", 0, 0.022, 0.247], ["O", "8i", 0.2059, 0.25, 0.002]], "relaxed_in": "r²SCAN+U (U = 2.4 eV on Ni)", "starting_structure": "a calculated one from the Materials Project"}, "values": {"has_imaginary_modes": true, "most_imaginary_frequency_cm-1": -279, "most_imaginary_at": "q = (0, 1/2, 1/2)", "highest_frequency_cm-1": 709, "optical_frequencies_at_gamma_cm-1": [71, 138, 167, 192, 202, 204, 207, 224, 234, 247, 256, 310, 338, 354, 385, 386, 406, 413, 418, 426, 444, 454, 475, 482, 484, 509, 509, 521, 530, 538, 566, 591, 596, 603, 617, 620, 622, 703, 709], "frequencies_at_zone_boundary_cm-1": {"q = (0, 1/2, 1/2)": [-279, 117, 117, 136, 165, 200, 202, 204, 208, 221, 255, 263, 263, 269, 325, 343, 345, 350, 376, 395, 403, 432, 434, 434, 447, 452, 481, 482, 497, 510, 532, 537, 542, 544, 574, 588, 607, 613, 626, 633, 700, 702], "q = (0, 0, 1)": [-217, -213, 147, 160, 163, 164, 165, 176, 211, 214, 217, 245, 255, 283, 285, 322, 336, 350, 356, 411, 416, 417, 425, 442, 445, 468, 469, 477, 508, 514, 540, 553, 564, 571, 580, 592, 598, 602, 607, 627, 688, 703], "q = (1/2, 0, 1/2)": [-84, 94, 130, 141, 144, 196, 203, 210, 223, 237, 260, 264, 272, 286, 305, 329, 339, 340, 376, 382, 387, 388, 398, 419, 451, 454, 457, 490, 509, 524, 526, 532, 558, 567, 583, 586, 611, 613, 614, 647, 689, 696], "q = (1/2, 1/2, 0)": [112, 112, 141, 141, 180, 180, 194, 194, 216, 216, 251, 251, 262, 262, 322, 322, 341, 341, 367, 367, 407, 407, 422, 422, 446, 446, 492, 492, 494, 494, 537, 537, 576, 576, 584, 584, 605, 605, 624, 624, 690, 690]}, "dispersion_cm-1": {"(ζ, 0, 0)": {"ζ = 0": [0, 0, 0, 71, 138, 167, 192, 202, 204, 207, 224, 234, 247, 256, 310, 338, 354, 385, 386, 406, 413, 418, 426, 444, 454, 475, 482, 484, 509, 509, 521, 530, 538, 566, 591, 596, 603, 617, 620, 622, 703, 709], "ζ = 1/2*": [74, 84, 152, 156, 170, 177, 206, 207, 214, 230, 232, 246, 259, 276, 294, 310, 352, 361, 368, 371, 378, 404, 405, 411, 420, 457, 484, 496, 511, 518, 520, 548, 566, 566, 584, 599, 607, 608, 612, 640, 686, 700], "ζ = 1": [-217, -213, 147, 160, 163, 164, 165, 176, 211, 214, 217, 245, 255, 283, 285, 322, 336, 350, 356, 411, 416, 417, 425, 442, 445, 468, 469, 477, 508, 514, 540, 553, 564, 571, 580, 592, 598, 602, 607, 627, 688, 703]}, "(0, ζ, 0)": {"ζ = 0": [0, 0, 0, 71, 138, 167, 192, 202, 204, 207, 224, 234, 247, 256, 310, 338, 354, 385, 386, 406, 413, 418, 426, 444, 454, 475, 482, 484, 509, 509, 521, 530, 538, 566, 591, 596, 603, 617, 620, 622, 703, 709], "ζ = 1/2*": [-224, -54, 126, 136, 138, 175, 183, 198, 210, 227, 231, 237, 251, 306, 306, 333, 358, 375, 378, 379, 394, 397, 429, 448, 449, 471, 481, 500, 505, 522, 524, 528, 549, 566, 574, 583, 595, 615, 617, 637, 698, 702], "ζ = 2/3*": [-233, -146, 138, 150, 153, 172, 175, 178, 226, 231, 241, 245, 265, 278, 278, 315, 354, 371, 373, 398, 398, 416, 416, 448, 452, 454, 483, 503, 510, 517, 521, 522, 565, 573, 576, 578, 600, 613, 615, 629, 693, 702], "ζ = 1": [-217, -213, 147, 160, 163, 164, 165, 176, 211, 214, 217, 245, 255, 283, 285, 322, 336, 350, 356, 411, 416, 417, 425, 442, 445, 468, 469, 477, 508, 514, 540, 553, 564, 571, 580, 592, 598, 602, 607, 627, 688, 703]}, "(0, 0, ζ)": {"ζ = 0": [0, 0, 0, 71, 138, 167, 192, 202, 204, 207, 224, 234, 247, 256, 310, 338, 354, 385, 386, 406, 413, 418, 426, 444, 454, 475, 482, 484, 509, 509, 521, 530, 538, 566, 591, 596, 603, 617, 620, 622, 703, 709], "ζ = 1/2*": [-142, -92, 94, 113, 130, 167, 178, 201, 204, 227, 233, 240, 245, 275, 316, 345, 348, 350, 359, 393, 402, 414, 417, 443, 455, 456, 471, 504, 505, 518, 532, 543, 547, 556, 575, 598, 608, 610, 619, 627, 698, 705], "ζ = 1": [-217, -213, 147, 160, 163, 164, 165, 176, 211, 214, 217, 245, 255, 283, 285, 322, 336, 350, 356, 411, 416, 417, 425, 442, 445, 468, 469, 477, 508, 514, 540, 553, 564, 571, 580, 592, 598, 602, 607, 627, 688, 703]}}, "density_of_states": {"bin_width_cm-1": 40, "percent_of_modes": [0, 1, 2, 5, 7, 8, 7, 4, 6, 8, 8, 7, 7, 8, 7, 9, 0, 5], "percent_imaginary": 2.0}, "mean_frequency_cm-1": null, "zero_point_energy_meV_per_atom": null, "vibrational_entropy_J_per_K_mol_atoms": null, "isochoric_heat_capacity_J_per_K_mol_atoms": null}, "ground_state": {"method": "r²SCAN+U", "program": "our DFT code", "energy_above_hull_meV_per_atom": 55, "magnetic_order": "ferrimagnetic"}, "notes_on_the_results": {"notes": ["The imaginary modes weren't calculated again with more k-points, although too few can make one where the bands are steep.", "There are imaginary modes at 3 of the 5 wavevectors that were calculated. The lowest calculated mode is 279i cm⁻¹ at q = (0, 1/2, 1/2). It has 89% of its kinetic energy on O and 11% on Ni, and moves the atoms mostly along a. O moves furthest. So the crystal, as calculated, would distort at 0 K.", "The sums over the modes don't count as values, since they need every mode to be real. With every imaginary mode, which is 2.0% of all, taken as a real one of the same size, the sums over the zone give a mean frequency of 393 cm⁻¹, a zero-point energy of 73.2 meV per atom, and at 298 K an entropy of 16.0 and a heat capacity of 18.3 J/(K·mol of atoms). The lowest gap in the spectrum runs from 647 to 683 cm⁻¹.", "It's calculated as a metal, without LO–TO splitting, so if the real crystal has a gap, the top of each band of modes may be too low.", "The remaining notes are on the crystal's structure and ground state.", "The crystal comes out as a metal with its U, which suits insulators: a U favours moments, and an order of charges or orbitals that would open a gap can be missed."]}, "run_times": {"this_property": ["Our DFT code, r²SCAN+U single point, 65 runs (spin-polarised): from 27 s (14 atoms, 360 k-points) to 1.9 min (28 atoms, 180 k-points) on 16 vCPUs, summing to 83 min.", "phonopy, phonon spectrum and thermal properties from given force constants (14 atoms): 3 s on 4 vCPUs (AMD EPYC).", "phonopy, phonon density of states from given force constants (14 atoms): 2 s on 4 vCPUs (AMD EPYC).", "phonopy, phonon dispersion from given force constants (14 atoms): 2 s on 4 vCPUs (AMD EPYC).", "Together these used 22 vCPU-hours."]}}